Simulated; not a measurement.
{"formula": "Cs2CeCl8", "space_group": "C2/m", "property": "Bader charges", "method": {"name": "r²SCAN+rVV10, with Bader's analysis of the density", "program": "our DFT code", "known_error": "In our tests on over 100 crystals, our DFT code's and VASP's mean charges of an element differed by 0.01 e in the median, and by about 0.3 e at most, in perchlorates, where our DFT code's match a calculation with all the electrons."}, "notes": ["Sites are numbered by element in the order of the structure's list, and are given only where an element's atoms differ by 0.05 e or more.", "A Bader charge is not an oxidation state: in a salt it's usually smaller, and in an alloy it also counts how the atoms share the space.", "Our own script averages the atoms' charges, and gives any maximum of the density on a bond between two like atoms of a non-metal or metalloid to those atoms.", "The remaining notes are on the crystal's structure and ground state.", "The gap of a halide in r²SCAN+rVV10 is typically 25 to 35% too narrow, by our tests."], "structure": {"cell": {"a": 13.066, "b": 7.225, "c": 8.792, "beta": 114.19}, "sites": [["Cs", "4i", 0.2674, 0, 0.7401], ["Ce", "2a", 0, 0, 0], ["Cl", "4i", 0.1711, 0, 0.3016], ["Cl", "4i", 0.4148, 0, 0.4555], ["Cl", "8j", 0.0931, 0.2539, 0.8905]], "relaxed_in": "r²SCAN+rVV10", "starting_structure": "a calculated one from the Alexandria database"}, "values": {"mean_charges_e": {"Cs": 0.89, "Ce": 2.2, "Cl": -0.5}, "charges_of_unlike_sites_e": {"Cl1": -0.66, "Cl2": -0.06, "Cl3": -0.64}, "mean_basin_volumes_Å3": {"Cs": 39.4, "Ce": 17.4, "Cl": 33.2}}, "ground_state": {"method": "r²SCAN+rVV10", "program": "our DFT code", "energy_above_hull_meV_per_atom": 45, "magnetic_order": "none"}, "notes_on_the_results": {"notes": ["The basins leave out 4% of the cell, where the density is under 0.001 electrons per bohr³."]}, "run_times": {"this_property": ["Our DFT code, r²SCAN+rVV10 single point with Bader charges (11 atoms, 100 k-points): 18 s on 16 vCPUs (AMD EPYC)."]}}